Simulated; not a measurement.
{"material": "LaGe on Cd₂SeTe(001)", "family": "metallic compounds on III–V and II–VI semiconductors", "design": {"semiconductor": "Cd2SeTe", "face": "(001)", "contact": "LaGe"}, "name": "LaGe on Cd₂SeTe(001)", "semiconductor": "Cd2SeTe", "semiconductor_face": "(001)", "contact": "LaGe", "contact_structure": "relaxed from COD 7222537", "contact_space_group": "Cmcm", "spin": "none, so any magnetic order is left out", "terminating_element": null, "segregated_element": null, "method": "Periodic cells of alternating semiconductor and contact, each with two interfaces and its own orientation of the contact, which takes the strain. The learned potential PET-MAD chose each cell's endings and arrangement. Our DFT code then relaxed all but the semiconductor's middle in r²SCAN (PAW, 480 eV). A barrier joins r²SCAN's Fermi level to the bulk's HSE06 band edges through the electrostatic potential in that middle, with spin–orbit coupling in the valence edge. It and the interface energy are means of the cell's two interfaces. The interface energy is against the bulk semiconductor and the strained contact, whose strain energy is the learned potential's, at the chemical potentials given, which are in the middle of any range that is left free, and against the pure element for any added atoms. That with no reservoir has each cell at the potentials that favour it least, of those that the two crystals allow with the difference between the two mixed elements held as given. A relaxation has settled once its forces are under 0.12 eV/Å and the next step promises under 0.03 eV, or once they are under 0.35 eV/Å and two steps have gained under 0.03 eV.", "check_against_measurements": {"summary": "This method failed its comparison with measurements on such contacts. Against 47 published barriers of cleanly laid contacts on III–V crystals, nearly all pure metals and two on an antimony-covered face, it was 0.30 eV off (root mean square), and 0.19 eV too low on average. The difference between two contacts on one crystal was 0.22 eV off, which is worse than the 0.17 eV of predicting none, though the difference between two semiconductors under one metal did beat that. These compounds, the ordered alloys and interface energies are unchecked. So these values are this method's, and aren't known to be a real contact's.", "properties": {}}, "notes": ["every interface is clean and at 0 K; the search lets the outer 3 to 4 Å of each crystal mix, which for a reactive metal can take up most or all of the contact, as that may be only 11 Å thick", "the search is short and can miss the lowest arrangement, and the barriers have no image lowering or band bending", "the k-mesh is shifted to leave out the zone's centre, so states at a band's very edge aren't sampled; a negative barrier means that the Fermi level lies in the band, and its size is rough", "VASP supplied the band edges' small steps from the k-mesh to the true extrema, and the spin–orbit shift", "the two mixed elements' chemical potentials differ as the energies of formation of CdSe and CdTe do, or as nearly as the contact allows", "Cd₂SeTe is an ordered crystal, which stands for the alloy with equal parts", "a parent compound's calculated gap is 0.2 to 0.4 eV too narrow, so this crystal's is probably narrower than the real alloy's", "the comparison with measurements above has no II–VI crystal; in a separate one, electron barriers on ZnS, ZnTe and CdTe were nearly 0.4 eV too low"], "caution": "Some of these results are doubtful; see the notes after them.", "electron_barrier_eV": -0.33, "hole_barrier_eV": 1.42, "hse06_band_gap_eV": 1.1, "interface_energy_J_per_m2": -0.94, "interface_energy_with_no_reservoir_J_per_m2": 0.03, "values_are": "means over the cells", "cells_without_a_result": 0, "barrier_standard_error_eV": 0.1, "barrier_standard_error_is": "from the 0.14 eV by which such a contact's cells usually scatter", "chemical_potentials_against_the_elements_eV": {"Cd": -0.55, "Se": -0.95, "Te": -0.55, "La": -0.95, "Ge": -0.95}, "cells": [{"contact_face": "(110)", "contact_strains_percent": [5.1, -2.6], "area_angstrom2": 101.3, "formula": "Cd45Ge24La33Se27Te26", "electron_barrier_eV": -0.31, "hole_barrier_eV": 1.41, "interface_energy_J_per_m2": -1.02, "k_mesh": [4, 4, 1], "largest_force_eV_per_angstrom": 0.101, "relaxation_settled": true, "thickest_mixed_layer_angstrom": 4.6, "contact_atoms": 57, "contact_atoms_over_3.6_angstrom_from_the_semiconductors": 34, "structure_from_the_learned_potential": {"lattice_angstrom": [[-9.0, 4.501, 0.0], [-4.5, -9.002, 0.0], [-5.946, -1.711, 46.27]], "species": ["Ge", "Ge", "Ge", "Ge", "La", "La", "La", "La", "Cd", "La", "La", "La", "Se", "Se", "Se", "Cd", "Se", "Se", "Se", "Cd", "Cd", "Cd", "La", "La", "Te", "Te", "Te", "Te", "Te", "Cd", "Cd", "Cd", "Cd", "Cd", "Se", "Se", "Se", "Se", "Se", "Cd", "Cd", "Cd", "Cd", "Cd", "Te", "Te", "Te", "Te", "Te", "Cd", "Cd", "Cd", "Cd", "Cd", "Se", "Se", "Se", "Se", "Se", "Cd", "Cd", "Cd", "Cd", "Cd", "Te", "Te", "Te", "Te", "Te", "Cd", "Cd", "Cd", "Cd", "Cd", "Se", "Se", "Se", "Se", "Se", "Cd", "Cd", "Cd", "Cd", "Cd", "Te", "Te", "Te", "Te", "Te", "Cd", "Cd", "Cd", "Cd", "Cd", "Se", "Se", "Se", "Se", "Se", "Cd", "Cd", "Cd", "La", "Cd", "Te", "La", "Te", "Se", "Te", "Te", "Te", "Te", "La", "La", "Cd", "La", "La", "La", "La", "Ge", "Ge", "Ge", "Ge", "Ge", "Ge", "Ge", "Ge", "La", "La", "La", "La", "La", "La", "La", "La", "Ge", "Ge", "Ge", "Ge", "Ge", "Ge", "Ge", "Ge", "La", "La", "La", "La", "La", "La", "La", "La", "Ge", "Ge", "Ge", "Ge"], "cartesian_positions_angstrom": [[-2.993, 0.097, -18.46], [-6.539, -0.794, -18.348], [-12.727, -3.054, -18.244], [-10.142, -2.151, -18.228], [-7.373, -3.619, -17.766], [-9.729, 2.98, -17.026], [-5.281, 1.684, -17.063], [-3.21, -4.732, -16.53], [-4.513, -1.667, -16.592], [-6.339, -6.982, -16.35], [-8.396, -0.461, -15.693], [-11.099, -3.973, -15.71], [-8.386, -4.994, -15.406], [-7.41, 2.226, -15.168], [-1.921, -2.849, -14.564], [-5.942, -3.336, -14.682], [-4.034, 0.333, -14.774], [-4.758, -8.5, -14.455], [-10.651, -1.69, -14.232], [-4.84, -5.761, -13.62], [-6.98, -1.627, -12.69], [-6.792, 1.144, -12.696], [-2.301, -0.265, -12.557], [-11.109, 0.004, -11.958], [-4.422, 2.067, -11.274], [-4.488, -2.318, -11.108], [-9.003, 2.269, -10.988], [-4.492, -6.723, -10.945], [-9.058, -2.214, -10.788], [-9.029, -4.721, -9.456], [-4.492, 0.019, -9.334], [-4.68, -4.5, -9.195], [-8.934, 4.477, -9.174], [-8.896, 0.024, -9.098], [-11.186, -4.525, -7.822], [-11.305, 0.019, -7.856], [-6.88, -4.51, -7.805], [-6.648, 0.007, -7.771], [-2.249, -0.002, -7.839], [-6.75, 2.25, -6.324], [-11.251, -2.25, -6.324], [-6.75, -6.751, -6.324], [-6.75, -2.25, -6.324], [-2.25, -2.25, -6.324], [-4.5, 2.25, -4.631], [-9.0, -2.25, -4.631], [-4.5, -6.751, -4.631], [-4.5, -2.25, -4.631], [-9.0, 2.25, -4.631], [-9.0, -4.501, -2.94], [-9.0, 0.0, -2.94], [-4.5, -4.501, -2.94], [-4.5, 0.0, -2.94], [0.0, 0.0, -2.94], [-11.251, -4.501, -1.47], [-11.251, 0.0, -1.47], [-6.75, -4.501, -1.47], [-6.75, 0.0, -1.47], [-2.25, 0.0, -1.47], [-6.75, 2.25, 0.0], [-11.251, -2.25, 0.0], [-6.75, -6.751, 0.0], [-6.75, -2.25, 0.0], [-2.25, -2.25, 0.0], [-4.5, 2.25, 1.693], [-9.0, -2.25, 1.693], [-4.5, -6.751, 1.693], [-4.5, -2.25, 1.693], [-9.0, 2.25, 1.693], [-9.0, -4.501, 3.384], [-9.0, 0.0, 3.384], [-4.5, -4.501, 3.384], [-4.5, 0.0, 3.384], [0.0, 0.0, 3.384], [-11.251, -4.501, 4.854], [-11.251, 0.0, 4.854], [-6.75, -4.501, 4.854], [-6.75, 0.0, 4.854], [-2.25, 0.0, 4.854], [-6.75, 2.25, 6.324], [-11.251, -2.25, 6.324], [-6.75, -6.751, 6.324], [-6.75, -2.25, 6.324], [-2.25, -2.25, 6.324], [-4.482, 2.201, 8.035], [-9.004, -2.272, 8.021], [-4.513, -6.818, 8.062], [-4.479, -2.065, 8.002], [-9.026, 2.161, 8.065], [-4.58, -4.371, 9.467], [-9.049, -4.538, 9.635], [-0.051, -0.129, 9.727], [-9.124, -0.098, 9.787], [-4.248, 0.07, 9.876], [-6.66, 0.023, 11.0], [-2.548, -4.656, 11.178], [-6.712, -4.644, 11.15], [-11.256, -4.399, 11.251], [-2.09, 0.174, 11.566], [-10.199, 1.86, 12.285], [-6.854, -2.256, 12.253], [-7.554, 2.211, 12.338], [-4.508, -6.428, 12.634], [-9.304, -4.784, 13.134], [-9.375, -2.013, 13.747], [-2.598, -0.098, 14.567], [-5.18, -1.856, 14.48], [-4.256, -8.471, 14.792], [-7.252, -5.908, 14.716], [-6.336, 2.539, 15.176], [-10.264, 1.554, 15.314], [-3.714, -5.172, 15.488], [-7.603, -0.252, 15.765], [-10.556, -3.298, 16.444], [-5.307, -6.926, 17.099], [-6.247, -3.649, 16.978], [-8.711, 3.368, 17.309], [-4.441, 2.111, 17.667], [-11.28, 0.109, 18.044], [-8.554, -1.578, 18.452], [-2.312, 0.214, 18.437], [-6.013, -0.828, 18.533], [-12.298, -2.928, 18.872], [-1.51, -1.892, 19.631], [-8.409, -4.28, 19.279], [-4.65, -3.017, 19.477], [-10.939, -5.093, 19.394], [-5.684, -5.886, 20.261], [-7.873, 1.056, 20.194], [-10.414, -2.234, 21.044], [-3.962, -0.122, 20.966], [-0.036, 0.054, 21.411], [-6.893, -2.312, 21.356], [-9.474, -5.576, 22.084], [-2.733, -3.337, 22.061], [-6.36, 0.643, 22.869], [-3.876, -6.131, 22.899], [-8.894, -0.207, 22.899], [-6.924, -7.188, 22.851], [-2.194, -0.715, 23.692], [-8.831, -3.016, 23.771], [-4.736, -1.714, 23.732], [-11.518, -3.78, 23.721], [-6.139, -4.538, 24.464], [-8.327, 2.393, 24.473], [-10.985, -0.951, 25.236], [-4.298, 1.302, 25.268], [-5.111, -7.718, 25.492], [-7.108, -1.03, 25.569], [-9.952, -4.162, 26.48], [-3.171, -2.046, 26.384], [-6.659, 1.887, 27.226], [-4.657, -4.836, 27.172], [-9.259, 0.968, 27.018], [-7.211, -5.76, 27.348]]}, "structure_relaxed_in_r2scan": {"lattice_angstrom": [[-9.0, 4.501, 0.0], [-4.5, -9.002, 0.0], [-5.983, -1.58, 46.36]], "species": ["Ge", "Ge", "Ge", "Ge", "La", "La", "La", "La", "Cd", "La", "La", "La", "Se", "Se", "Se", "Cd", "Se", "Se", "Se", "Cd", "Cd", "Cd", "La", "La", "Te", "Te", "Te", "Te", "Te", "Cd", "Cd", "Cd", "Cd", "Cd", "Se", "Se", "Se", "Se", "Se", "Cd", "Cd", "Cd", "Cd", "Cd", "Te", "Te", "Te", "Te", "Te", "Cd", "Cd", "Cd", "Cd", "Cd", "Se", "Se", "Se", "Se", "Se", "Cd", "Cd", "Cd", "Cd", "Cd", "Te", "Te", "Te", "Te", "Te", "Cd", "Cd", "Cd", "Cd", "Cd", "Se", "Se", "Se", "Se", "Se", "Cd", "Cd", "Cd", "Cd", "Cd", "Te", "Te", "Te", "Te", "Te", "Cd", "Cd", "Cd", "Cd", "Cd", "Se", "Se", "Se", "Se", "Se", "Cd", "Cd", "Cd", "La", "Cd", "Te", "La", "Te", "Se", "Te", "Te", "Te", "Te", "La", "La", "Cd", "La", "La", "La", "La", "Ge", "Ge", "Ge", "Ge", "Ge", "Ge", "Ge", "Ge", "La", "La", "La", "La", "La", "La", "La", "La", "Ge", "Ge", "Ge", "Ge", "Ge", "Ge", "Ge", "Ge", "La", "La", "La", "La", "La", "La", "La", "La", "Ge", "Ge", "Ge", "Ge"], "cartesian_positions_angstrom": [[-3.008, 0.019, -18.457], [-6.44, -0.862, -18.345], [-12.672, -3.093, -18.256], [-10.138, -2.244, -18.22], [-7.344, -3.691, -17.756], [-9.7, 2.922, -17.085], [-5.296, 1.722, -17.058], [-3.146, -4.766, -16.544], [-4.461, -1.704, -16.527], [-6.328, -7.067, -16.408], [-8.322, -0.509, -15.787], [-11.087, -3.998, -15.669], [-8.355, -5.073, -15.362], [-7.458, 2.218, -15.146], [-2.0, -2.778, -14.487], [-5.968, -3.38, -14.668], [-4.113, 0.338, -14.74], [-4.761, -8.481, -14.406], [-10.588, -1.663, -14.233], [-4.841, -5.778, -13.636], [-7.006, -1.65, -12.746], [-6.826, 1.089, -12.641], [-2.352, -0.288, -12.581], [-11.113, 0.037, -11.964], [-4.436, 2.129, -11.256], [-4.504, -2.295, -11.034], [-9.026, 2.295, -10.927], [-4.479, -6.712, -10.93], [-9.083, -2.238, -10.815], [-9.045, -4.693, -9.428], [-4.481, 0.061, -9.345], [-4.675, -4.504, -9.187], [-8.939, 4.516, -9.16], [-8.885, -0.013, -9.12], [-11.195, -4.522, -7.779], [-11.294, 0.016, -7.821], [-6.878, -4.506, -7.773], [-6.643, 0.009, -7.754], [-2.252, 0.013, -7.799], [-6.75, 2.25, -6.324], [-11.251, -2.25, -6.324], [-6.75, -6.751, -6.324], [-6.75, -2.25, -6.324], [-2.25, -2.25, -6.324], [-4.5, 2.25, -4.631], [-9.0, -2.25, -4.631], [-4.5, -6.751, -4.631], [-4.5, -2.25, -4.631], [-9.0, 2.25, -4.631], [-9.0, -4.501, -2.94], [-9.0, 0.0, -2.94], [-4.5, -4.501, -2.94], [-4.5, 0.0, -2.94], [0.0, 0.0, -2.94], [-11.251, -4.501, -1.47], [-11.251, 0.0, -1.47], [-6.75, -4.501, -1.47], [-6.75, 0.0, -1.47], [-2.25, 0.0, -1.47], [-6.75, 2.25, 0.0], [-11.251, -2.25, 0.0], [-6.75, -6.751, 0.0], [-6.75, -2.25, 0.0], [-2.25, -2.25, 0.0], [-4.5, 2.25, 1.693], [-9.0, -2.25, 1.693], [-4.5, -6.751, 1.693], [-4.5, -2.25, 1.693], [-9.0, 2.25, 1.693], [-9.0, -4.501, 3.384], [-9.0, 0.0, 3.384], [-4.5, -4.501, 3.384], [-4.5, 0.0, 3.384], [0.0, 0.0, 3.384], [-11.251, -4.501, 4.854], [-11.251, 0.0, 4.854], [-6.75, -4.501, 4.854], [-6.75, 0.0, 4.854], [-2.25, 0.0, 4.854], [-6.75, 2.25, 6.324], [-11.251, -2.25, 6.324], [-6.75, -6.751, 6.324], [-6.75, -2.25, 6.324], [-2.25, -2.25, 6.324], [-4.487, 2.192, 8.018], [-9.001, -2.248, 8.01], [-4.512, -6.818, 8.028], [-4.483, -2.073, 7.982], [-9.021, 2.172, 8.031], [-4.594, -4.376, 9.471], [-9.031, -4.534, 9.626], [-0.056, -0.118, 9.721], [-9.096, -0.067, 9.805], [-4.269, 0.061, 9.897], [-6.668, 0.006, 11.024], [-2.534, -4.697, 11.118], [-6.718, -4.66, 11.114], [-11.246, -4.374, 11.196], [-2.106, 0.093, 11.529], [-10.237, 1.841, 12.234], [-6.893, -2.297, 12.284], [-7.591, 2.261, 12.282], [-4.486, -6.46, 12.672], [-9.322, -4.835, 13.149], [-9.406, -2.077, 13.744], [-2.546, -0.197, 14.638], [-5.145, -1.926, 14.428], [-4.219, -8.564, 14.694], [-7.238, -5.979, 14.67], [-6.314, 2.481, 15.169], [-10.217, 1.471, 15.266], [-3.702, -5.283, 15.495], [-7.567, -0.321, 15.746], [-10.527, -3.336, 16.527], [-5.469, -6.96, 17.187], [-6.244, -3.684, 16.935], [-8.675, 3.344, 17.268], [-4.404, 2.096, 17.668], [-11.266, 0.154, 18.024], [-8.562, -1.572, 18.474], [-2.491, -0.098, 18.17], [-5.977, -0.859, 18.484], [-12.38, -2.894, 18.848], [-1.445, -1.87, 19.633], [-8.484, -4.217, 19.253], [-4.664, -2.979, 19.45], [-10.951, -5.052, 19.4], [-5.712, -5.755, 20.202], [-7.849, 1.073, 20.18], [-10.507, -2.164, 21.046], [-3.882, -0.065, 20.936], [0.047, 0.015, 21.483], [-6.874, -2.315, 21.385], [-9.423, -5.552, 22.108], [-2.763, -3.313, 22.065], [-6.275, 0.606, 22.878], [-4.116, -6.054, 22.903], [-8.93, -0.186, 22.901], [-6.74, -7.067, 22.853], [-2.169, -0.693, 23.74], [-8.889, -2.96, 23.802], [-4.773, -1.587, 23.742], [-11.434, -3.826, 23.827], [-6.164, -4.402, 24.56], [-8.313, 2.417, 24.501], [-11.037, -0.898, 25.259], [-4.26, 1.382, 25.32], [-5.078, -7.74, 25.616], [-7.159, -0.946, 25.635], [-9.951, -4.161, 26.581], [-3.133, -1.988, 26.432], [-6.678, 1.924, 27.292], [-4.644, -4.786, 27.247], [-9.334, 1.061, 27.069], [-7.185, -5.683, 27.412]]}}, {"contact_face": "(001)", "contact_strains_percent": [3.5, 2.6], "area_angstrom2": 101.3, "formula": "Cd40Ge24La32Se27Te20", "electron_barrier_eV": -0.34, "hole_barrier_eV": 1.44, "interface_energy_J_per_m2": -0.86, "depth_of_the_deepest_atom_whose_bonding_differs_from_the_bulks_angstrom": 4.6, "k_mesh": [4, 4, 1], "largest_force_eV_per_angstrom": 0.048, "relaxation_settled": true, "thickest_mixed_layer_angstrom": 2.3, "contact_atoms": 56, "contact_atoms_over_3.6_angstrom_from_the_semiconductors": 40, "structure_from_the_learned_potential": {"lattice_angstrom": [[-9.0, 4.501, 0.0], [-4.5, -9.002, 0.0], [4.037, -0.166, 43.342]], "species": ["Ge", "Ge", "Ge", "Ge", "Ge", "Ge", "La", "La", "La", "La", "La", "La", "Se", "Se", "Se", "Cd", "Se", "Se", "Se", "La", "Cd", "Cd", "Cd", "Cd", "Te", "Te", "Te", "Te", "Te", "Cd", "Cd", "Cd", "Cd", "Cd", "Se", "Se", "Se", "Se", "Se", "Cd", "Cd", "Cd", "Cd", "Cd", "Te", "Te", "Te", "Te", "Te", "Cd", "Cd", "Cd", "Cd", "Cd", "Se", "Se", "Se", "Se", "Se", "Cd", "Cd", "Cd", "Cd", "Cd", "Te", "Te", "Te", "Te", "Te", "Cd", "Cd", "Cd", "Cd", "Cd", "Se", "Se", "Se", "Se", "Se", "Cd", "Cd", "Cd", "Cd", "Cd", "Te", "Te", "Te", "Te", "Te", "Cd", "Cd", "Cd", "Cd", "Cd", "La", "Se", "Se", "Se", "Se", "Se", "Se", "La", "La", "La", "La", "La", "La", "Ge", "Ge", "Ge", "Ge", "Ge", "Ge", "La", "La", "La", "La", "La", "La", "Ge", "Ge", "Ge", "Ge", "Ge", "Ge", "La", "La", "La", "La", "La", "La", "Ge", "Ge", "Ge", "Ge", "Ge", "Ge", "La", "La", "La", "La", "La", "La"], "cartesian_positions_angstrom": [[-6.248, -3.601, -18.549], [-10.874, -4.961, -18.452], [-1.662, -2.216, -18.45], [-5.412, 1.366, -17.803], [-5.465, -6.062, -17.793], [-9.809, -0.203, -17.696], [-2.557, 0.39, -16.852], [-6.844, -1.091, -16.475], [-8.392, -4.98, -16.504], [-3.845, -3.604, -16.434], [-11.733, -2.617, -16.388], [-8.118, 2.541, -16.132], [-4.946, -8.608, -14.824], [-3.861, -1.26, -14.794], [-6.614, -3.567, -14.626], [-4.469, 1.518, -14.53], [-10.584, -4.642, -14.396], [-7.14, 0.539, -14.03], [-3.053, -5.141, -14.023], [-5.942, -6.22, -13.457], [-2.578, -2.654, -12.807], [-6.762, -1.785, -12.603], [-11.174, -2.712, -12.516], [-6.717, 2.622, -12.282], [-8.66, -6.684, -11.182], [-9.239, 2.314, -11.138], [-8.966, -2.212, -10.939], [-4.583, -2.237, -10.892], [-4.443, -6.891, -10.805], [-4.488, 0.15, -9.336], [-8.948, -4.542, -9.297], [-9.026, 0.108, -9.316], [-4.492, -4.534, -9.213], [-9.078, 4.362, -9.137], [-11.232, -4.535, -7.86], [-11.233, 0.013, -7.813], [-6.746, -4.51, -7.799], [-6.753, 0.037, -7.889], [-2.324, -0.002, -7.776], [-6.75, 2.25, -6.324], [-11.251, -2.25, -6.324], [-6.75, -6.751, -6.324], [-6.75, -2.25, -6.324], [-2.25, -2.25, -6.324], [-4.5, 2.25, -4.631], [-9.0, -2.25, -4.631], [-4.5, -6.751, -4.631], [-4.5, -2.25, -4.631], [-9.0, 2.25, -4.631], [-9.0, -4.501, -2.94], [-9.0, 0.0, -2.94], [-4.5, -4.501, -2.94], [-4.5, 0.0, -2.94], [0.0, 0.0, -2.94], [-11.251, -4.501, -1.47], [-11.251, 0.0, -1.47], [-6.75, -4.501, -1.47], [-6.75, 0.0, -1.47], [-2.25, 0.0, -1.47], [-6.75, 2.25, 0.0], [-11.251, -2.25, 0.0], [-6.75, -6.751, 0.0], [-6.75, -2.25, 0.0], [-2.25, -2.25, 0.0], [-4.5, 2.25, 1.693], [-9.0, -2.25, 1.693], [-4.5, -6.751, 1.693], [-4.5, -2.25, 1.693], [-9.0, 2.25, 1.693], [-9.0, -4.501, 3.384], [-9.0, 0.0, 3.384], [-4.5, -4.501, 3.384], [-4.5, 0.0, 3.384], [0.0, 0.0, 3.384], [-11.251, -4.501, 4.854], [-11.251, 0.0, 4.854], [-6.75, -4.501, 4.854], [-6.75, 0.0, 4.854], [-2.25, 0.0, 4.854], [-6.75, 2.25, 6.324], [-11.251, -2.25, 6.324], [-6.75, -6.751, 6.324], [-6.75, -2.25, 6.324], [-2.25, -2.25, 6.324], [-4.461, 2.241, 8.11], [-9.046, -2.232, 8.019], [-4.506, -6.898, 8.154], [-4.49, -2.013, 8.062], [-9.004, 2.211, 8.081], [-8.366, -4.398, 9.602], [-4.415, -4.407, 9.462], [-1.262, -0.099, 9.724], [-9.606, -0.097, 9.75], [-3.992, 0.135, 10.342], [-6.741, 2.128, 10.334], [-7.433, -0.56, 11.257], [-6.368, -4.417, 11.341], [-2.527, -3.909, 11.487], [-9.916, -4.572, 11.846], [-8.957, 3.004, 11.909], [-5.748, -7.611, 12.75], [-2.692, -1.222, 13.166], [-8.477, -6.661, 13.472], [-7.712, -2.76, 13.397], [-4.338, -5.15, 13.487], [-8.839, 0.653, 13.564], [-12.065, -4.301, 13.836], [-5.752, -0.31, 14.852], [-10.467, -1.787, 14.899], [-5.811, -8.07, 15.198], [-6.638, 2.122, 15.513], [-6.845, -4.895, 15.539], [-2.24, -3.808, 15.603], [-9.59, -4.266, 16.952], [-5.008, -2.721, 16.831], [-9.514, 3.083, 16.961], [-3.818, 1.118, 16.934], [-3.908, -6.355, 17.001], [-8.267, -0.486, 16.892], [-2.254, -3.728, 18.23], [-6.7, 2.266, 18.198], [-6.806, -4.989, 18.153], [-10.362, -1.846, 18.938], [-5.822, -0.36, 18.937], [-5.795, -8.047, 18.936], [-3.049, -1.326, 20.22], [-12.006, -4.302, 20.229], [-7.555, -2.732, 20.235], [-8.657, -6.673, 20.211], [-4.337, -5.228, 20.214], [-8.723, 0.816, 20.222], [-10.362, -1.843, 21.515], [-5.811, -0.367, 21.516], [-5.805, -8.025, 21.493], [-2.241, -3.724, 22.196], [-6.689, 2.257, 22.252], [-6.805, -5.053, 22.27], [-9.568, -4.286, 23.48], [-5.034, -2.769, 23.561], [-9.511, 3.156, 23.471], [-3.789, 1.092, 23.567], [-3.915, -6.373, 23.457], [-8.271, -0.459, 23.55]]}, "structure_relaxed_in_r2scan": {"lattice_angstrom": [[-9.0, 4.501, 0.0], [-4.5, -9.002, 0.0], [4.04, -0.194, 43.333]], "species": ["Ge", "Ge", "Ge", "Ge", "Ge", "Ge", "La", "La", "La", "La", "La", "La", "Se", "Se", "Se", "Cd", "Se", "Se", "Se", "La", "Cd", "Cd", "Cd", "Cd", "Te", "Te", "Te", "Te", "Te", "Cd", "Cd", "Cd", "Cd", "Cd", "Se", "Se", "Se", "Se", "Se", "Cd", "Cd", "Cd", "Cd", "Cd", "Te", "Te", "Te", "Te", "Te", "Cd", "Cd", "Cd", "Cd", "Cd", "Se", "Se", "Se", "Se", "Se", "Cd", "Cd", "Cd", "Cd", "Cd", "Te", "Te", "Te", "Te", "Te", "Cd", "Cd", "Cd", "Cd", "Cd", "Se", "Se", "Se", "Se", "Se", "Cd", "Cd", "Cd", "Cd", "Cd", "Te", "Te", "Te", "Te", "Te", "Cd", "Cd", "Cd", "Cd", "Cd", "La", "Se", "Se", "Se", "Se", "Se", "Se", "La", "La", "La", "La", "La", "La", "Ge", "Ge", "Ge", "Ge", "Ge", "Ge", "La", "La", "La", "La", "La", "La", "Ge", "Ge", "Ge", "Ge", "Ge", "Ge", "La", "La", "La", "La", "La", "La", "Ge", "Ge", "Ge", "Ge", "Ge", "Ge", "La", "La", "La", "La", "La", "La"], "cartesian_positions_angstrom": [[-6.256, -3.577, -18.554], [-10.883, -4.919, -18.464], [-1.677, -2.163, -18.431], [-5.43, 1.351, -17.744], [-5.449, -6.056, -17.747], [-9.833, -0.156, -17.633], [-2.563, 0.406, -16.822], [-6.926, -1.075, -16.513], [-8.437, -4.964, -16.508], [-3.83, -3.538, -16.421], [-11.723, -2.581, -16.415], [-8.106, 2.539, -16.174], [-4.915, -8.623, -14.797], [-3.815, -1.236, -14.678], [-6.592, -3.559, -14.664], [-4.554, 1.518, -14.561], [-10.557, -4.631, -14.33], [-7.224, 0.517, -13.981], [-3.041, -5.105, -13.988], [-5.913, -6.226, -13.544], [-2.536, -2.614, -12.769], [-6.718, -1.806, -12.651], [-11.19, -2.681, -12.509], [-6.717, 2.597, -12.291], [-8.668, -6.71, -11.15], [-9.215, 2.303, -11.062], [-8.934, -2.246, -10.937], [-4.583, -2.259, -10.852], [-4.463, -6.888, -10.792], [-4.496, 0.132, -9.329], [-8.946, -4.571, -9.297], [-9.008, 0.064, -9.31], [-4.49, -4.552, -9.204], [-9.077, 4.376, -9.127], [-11.223, -4.53, -7.827], [-11.224, 0.008, -7.788], [-6.747, -4.512, -7.767], [-6.75, 0.028, -7.842], [-2.325, -0.001, -7.746], [-6.75, 2.25, -6.324], [-11.251, -2.25, -6.324], [-6.75, -6.751, -6.324], [-6.75, -2.25, -6.324], [-2.25, -2.25, -6.324], [-4.5, 2.25, -4.631], [-9.0, -2.25, -4.631], [-4.5, -6.751, -4.631], [-4.5, -2.25, -4.631], [-9.0, 2.25, -4.631], [-9.0, -4.501, -2.94], [-9.0, 0.0, -2.94], [-4.5, -4.501, -2.94], [-4.5, 0.0, -2.94], [0.0, 0.0, -2.94], [-11.251, -4.501, -1.47], [-11.251, 0.0, -1.47], [-6.75, -4.501, -1.47], [-6.75, 0.0, -1.47], [-2.25, 0.0, -1.47], [-6.75, 2.25, 0.0], [-11.251, -2.25, 0.0], [-6.75, -6.751, 0.0], [-6.75, -2.25, 0.0], [-2.25, -2.25, 0.0], [-4.5, 2.25, 1.693], [-9.0, -2.25, 1.693], [-4.5, -6.751, 1.693], [-4.5, -2.25, 1.693], [-9.0, 2.25, 1.693], [-9.0, -4.501, 3.384], [-9.0, 0.0, 3.384], [-4.5, -4.501, 3.384], [-4.5, 0.0, 3.384], [0.0, 0.0, 3.384], [-11.251, -4.501, 4.854], [-11.251, 0.0, 4.854], [-6.75, -4.501, 4.854], [-6.75, 0.0, 4.854], [-2.25, 0.0, 4.854], [-6.75, 2.25, 6.324], [-11.251, -2.25, 6.324], [-6.75, -6.751, 6.324], [-6.75, -2.25, 6.324], [-2.25, -2.25, 6.324], [-4.46, 2.227, 8.056], [-9.038, -2.239, 8.008], [-4.499, -6.84, 8.108], [-4.499, -1.956, 8.021], [-9.0, 2.19, 8.064], [-8.378, -4.429, 9.594], [-4.427, -4.338, 9.456], [-1.317, -0.129, 9.667], [-9.544, -0.115, 9.806], [-3.937, 0.297, 10.434], [-6.699, 2.113, 10.356], [-7.378, -0.575, 11.274], [-6.373, -4.423, 11.308], [-2.528, -3.955, 11.473], [-9.945, -4.546, 11.804], [-8.956, 2.971, 11.847], [-5.78, -7.623, 12.676], [-2.714, -1.226, 13.184], [-8.506, -6.642, 13.482], [-7.682, -2.768, 13.446], [-4.358, -5.175, 13.506], [-8.852, 0.654, 13.551], [-12.096, -4.317, 13.82], [-5.781, -0.356, 14.796], [-10.427, -1.832, 14.902], [-5.809, -8.045, 15.157], [-6.667, 2.164, 15.526], [-6.811, -5.02, 15.559], [-2.249, -3.798, 15.621], [-9.581, -4.239, 16.946], [-5.03, -2.74, 16.817], [-9.532, 3.124, 16.943], [-3.863, 1.088, 16.907], [-3.877, -6.376, 16.97], [-8.273, -0.47, 16.901], [-2.245, -3.7, 18.196], [-6.718, 2.278, 18.16], [-6.782, -5.137, 18.165], [-10.356, -1.881, 18.952], [-5.822, -0.404, 18.95], [-5.853, -7.914, 18.925], [-3.02, -1.313, 20.218], [-12.042, -4.309, 20.227], [-7.545, -2.819, 20.222], [-8.73, -6.668, 20.23], [-4.307, -5.184, 20.217], [-8.708, 0.804, 20.22], [-10.364, -1.864, 21.507], [-5.822, -0.396, 21.502], [-5.851, -7.901, 21.51], [-2.221, -3.726, 22.229], [-6.712, 2.241, 22.275], [-6.782, -5.168, 22.248], [-9.574, -4.266, 23.498], [-5.042, -2.78, 23.584], [-9.531, 3.197, 23.51], [-3.827, 1.074, 23.558], [-3.884, -6.4, 23.492], [-8.274, -0.458, 23.55]]}}], "notes_on_the_results": {"notes": ["in cells 1 and 2 the two interfaces together are rich in the semiconductor's anions, as the search could choose among a face's endings and add atoms; a real contact with fewer to draw on could have another barrier", "at electron barriers under 0.14 eV the Fermi level is inside r²SCAN's own conduction band, whose electrons may hold the barrier up", "in all of its cells the two crystals have mixed, so the interface isn't abrupt: the barrier there is that of the mixed layer found, and not of the contact's own crystal and face, and the interface energy includes the heat of that reaction, as far as this thin cell and short search let it go", "the search could add or remove atoms at the chemical potentials given, as if from a reservoir, and the interface energy includes what that gained; had the two crystals been their only source, with pure elements left over or the alloy's proportions shifted, the same cells would give 0.03 J/m², or less if those elements reacted in turn", "along (001) this ordered alloy is a stack of pure planes, and the search tried only three of each face's four endings, so which parent compound's layer meets the contact, and a surplus of up to a plane, may come from that limit or from only a slight preference"]}, "run_times": ["structure search with the learned potential PET-MAD, 2 runs (143 to 155 atoms): 715 to 766 s each on 16 vCPUs (AMD EPYC).", "r²SCAN relaxation in our DFT code (155 atoms): 1,324 s on 60 vCPUs (Intel Xeon).", "r²SCAN single point in our DFT code (155 atoms): 1,076 s on 60 vCPUs (AMD EPYC).", "r²SCAN relaxation in our DFT code (143 atoms): 471 s on 16 vCPUs (AMD EPYC).", "r²SCAN single point in our DFT code (143 atoms): 267 s on 60 vCPUs (AMD EPYC)."]}